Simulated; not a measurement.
{"formula": "Ba2In2O5", "space_group": "Pmm2", "property": "orbital make-up of the electronic states", "method": {"name": "r²SCAN, with Löwdin's projections of the states", "program": "our DFT code", "known_error": "In our tests on 61 crystals, our DFT code and VASP agreed within 0.05 eV on a centre and 1 point on a share nine times in ten, but another choice of orbitals often changes a share by 10 to 60% of itself, and typically moves a centre by 0.1 eV, or by 0.3 for an early metal's d and 0.7 for a metal's p."}, "notes": ["Our DFT code projects the states on free atoms' orbitals, made orthogonal by Löwdin's method, and our own script averages over energy, so counts and shares are approximate.", "A shell's centre is the mean energy of the middle 80% of its filled states, over all its element's atoms, and its marks are the means around their 10% and 90% points. Its count includes its share of the bonds, so a formally empty shell has one too.", "What a shell has below the lowest energy that is counted, as in the 2s bands of N, O and F, is left out, so its count can be short.", "Energies are from the valence-band top, and states are counted down to −12 eV, or −17 for Ba 5p and In 5s. A shell may have gaps between its marks, so its centre is a mean and needn't be a level. Weight in a distant band can pull a mark far out, and the centre too.", "The shares of the highest filled and the lowest empty state are means over any states that are degenerate with them. Those within 0.3 eV can differ, since a flatter band nearby can outweigh that state.", "The empty d shell of Ba is projected on for the shares, and not for the counts.", "The d shell of Ba is wide enough to take in part of the neighbours' states, so its weight in the filled states can be too high.", "These states are calculated without spin–orbit coupling, which would split Ba 5p and In 5p.", "The remaining notes are on the crystal's structure and ground state.", "The gap of an oxide of Zn, Cd, In or tetravalent Sn in r²SCAN is often half the real one."], "caution": "Some of these results are doubtful; see the notes after them.", "values": {"filled_shells": {"Ba 5p": {"electrons_per_atom": 5.9, "centre_eV": -10.96, "lower_mark_eV": -11.3, "upper_mark_eV": -10.0}, "In 5s": {"electrons_per_atom": 0.6, "centre_eV": -5.26, "lower_mark_eV": -7.0, "upper_mark_eV": -3.6}, "In 5p": {"electrons_per_atom": 0.8, "centre_eV": -3.18, "lower_mark_eV": -6.6, "upper_mark_eV": -1.8}, "O 2p": {"electrons_per_atom": 5.1, "centre_eV": -1.96, "lower_mark_eV": -4.3, "upper_mark_eV": -1.0}}, "shares_within_0.3_eV_of_the_valence_band_top_percent": {"O 2p": 91, "In 5p": 1, "the rest": 9}, "shares_within_0.3_eV_of_the_conduction_band_bottom_percent": {"In 5s": 35, "O 2p": 18, "Ba 5d": 3, "In 5p": 1, "the rest": 43}, "shares_of_the_highest_filled_state_percent": {"O 2p": 91, "the rest": 9}, "shares_of_the_lowest_empty_state_percent": {"In 5s": 37, "O 2p": 12, "Ba 5d": 3, "the rest": 48}}, "structure": {"cell": {"a": 4.12, "b": 8.627, "c": 4.253}, "sites": [["Ba", "2g", 0, 0.2176, 0], ["In", "1c", 0.5, 0, 0.4905], ["In", "1d", 0.5, 0.5, 0.5727], ["O", "1a", 0, 0, 0.5058], ["O", "1b", 0, 0.5, 0.7631], ["O", "1c", 0.5, 0, 0.9905], ["O", "2h", 0.5, 0.2723, 0.4477]], "relaxed_in": "r²SCAN", "starting_structure": "a calculated one from the Alexandria database"}, "ground_state": {"method": "r²SCAN", "program": "our DFT code", "energy_above_hull_meV_per_atom": 60, "magnetic_order": "none"}, "notes_on_the_results": {"notes": ["The highest energy at which Ba 5p holds most of the states is −10.57 eV, and the next band begins 3.75 eV above that.", "The rest of the states lies in shells that aren't named, such as most elements' outer s, or in no orbital, as between the atoms. At the conduction-band bottom it is so large that the named shells are a poor description. Most metals' empty p shells aren't projected on, so their neighbours' counts and shares take in part of that weight.", "The remaining notes are on the crystal's structure and ground state.", "Another structure of this formula, one from the Materials Project in space group Ima2, lies 59 meV per atom below the crystal."]}, "run_times": {"this_property": ["Our DFT code, r²SCAN single point with density of states, 2 runs (9 atoms, 108 k-points, 1,274-point k-mesh for the density of states): 16 to 19 s each on 16 vCPUs (AMD EPYC).", "Of these, the runs added for the analysis of the shells (methods run: r²SCAN) used 5.1 vCPU-minutes.", "Of these, the runs added for the analysis of the band edges (methods run: r²SCAN) used 4.3 vCPU-minutes.", "A calculation may also rest on runs that weren't added for it."]}}